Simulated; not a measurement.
{"series": "Core levels after adsorption of the monoaminosilanes on bare Ge(100), with buckled dimers (p(2×2))", "what_changes": "the amino group", "about": "These values are gathered from the members' own records, and the series may have further members that aren't given here. A pair of members is compared in the methods that have both. The methods disagree on it if two put it in opposite orders, each by more than any stated margin, and it's otherwise too close to tell if one is within that margin. Signs are counted likewise. A percentage is null where the mean size is within the margin. Agreement between methods doesn't show that they're right.", "quantities": [{"quantity": "Si 2p3/2 binding energy from the clean face's vacuum level, in eV", "methods_and_checks": ["Plane-wave PAW DFT in VASP 6.6.1, as the difference of total energies with and without a core hole, corrected on a surface for the hole's periodic images. Each functional takes the same structure, which r²SCAN+rVV10 in our DFT code relaxed, mostly from a learned potential's proposal. Each element's binding energies are tied to one measured line, so the functionals' agreement on their size shows little, and it's their changes between members that test them. The runs have a frozen core, and on our test molecules r²SCAN's 2p shifts of Al, Si, P and S were on average 6 to 7% larger than all-electron PySCF's, by up to 0.6 eV, and some metals' were off by as large a share or more. A small shift whose initial- and final-state parts nearly cancel can be off by a larger one. A member with unlike atoms of an element gives the sort that its note names. Unless the quantity names an element, that atom can be of another element from one member to the next, as the one that binds comes first. Outside metals each face has its own zero, its vacuum level, so a change of binding energy between faces includes that of their potentials, and spectra wouldn't show it as it stands. Members can differ in their site and coverage, and their own records have the known errors."], "members": [{"member": "SiH3(NiPr2)", "note": "2p3/2 of Si in SiH3(NiPr2), bonded to 3 H and N; its sort is unchecked against measurements", "r²SCAN": 106.03, "HSE06": 106.09, "PBEsol": 105.87}, {"member": "SiH3(NSi2H6)", "note": "2p3/2 of Si in SiH3(NSi2H6), bonded to 3 H and N; its sort is unchecked against measurements", "r²SCAN": 106.44, "HSE06": 106.43, "PBEsol": 106.27}], "agreement": {"margin": 0.1, "all methods": {"on_each_member's_sign": {"agree": 2, "disagree": 0}, "on_each_pair's_order": {"agree": 1, "disagree": 0}}, "HSE06 against r²SCAN": {"on_each_member's_sign": {"agree": 2, "disagree": 0}, "on_each_pair's_order": {"agree": 1, "disagree": 0}, "mean_difference": 0.025, "mean_absolute_difference_as_percent_of_the_mean_size": 0.0, "mean_absolute_difference_in_changes_between_members_as_percent_of_their_mean_size": 17.1}, "PBEsol against r²SCAN": {"on_each_member's_sign": {"agree": 2, "disagree": 0}, "on_each_pair's_order": {"agree": 1, "disagree": 0}, "mean_difference": -0.165, "mean_absolute_difference_as_percent_of_the_mean_size": 0.2, "mean_absolute_difference_in_changes_between_members_as_percent_of_their_mean_size": 2.4}}}, {"quantity": "shift of the named atom's line from the free molecule's, in eV", "methods_and_checks": ["Plane-wave PAW DFT in VASP 6.6.1, as the difference of total energies with and without a core hole, corrected on a surface for the hole's periodic images. Each functional takes the same structure, which r²SCAN+rVV10 in our DFT code relaxed, mostly from a learned potential's proposal. Each element's binding energies are tied to one measured line, so the functionals' agreement on their size shows little, and it's their changes between members that test them. The runs have a frozen core, and on our test molecules r²SCAN's 2p shifts of Al, Si, P and S were on average 6 to 7% larger than all-electron PySCF's, by up to 0.6 eV, and some metals' were off by as large a share or more. A small shift whose initial- and final-state parts nearly cancel can be off by a larger one. A member with unlike atoms of an element gives the sort that its note names. Unless the quantity names an element, that atom can be of another element from one member to the next, as the one that binds comes first. Outside metals each face has its own zero, its vacuum level, so a change of binding energy between faces includes that of their potentials, and spectra wouldn't show it as it stands. Members can differ in their site and coverage, and their own records have the known errors."], "members": [{"member": "SiH3(NiPr2)", "note": "2p3/2 of Si in SiH3(NiPr2), bonded to 3 H and N; counted from free SiH3(NiPr2)'s Si bonded to 3 H and N; its sort is unchecked against measurements", "r²SCAN": -0.38, "HSE06": -0.35, "PBEsol": -0.51}, {"member": "SiH3(NSi2H6)", "note": "2p3/2 of Si in SiH3(NSi2H6), bonded to 3 H and N; counted from free SiH3(NSi2H6)'s Si bonded to 3 H and N; its sort is unchecked against measurements", "r²SCAN": -0.71, "HSE06": -0.72, "PBEsol": -0.84}], "agreement": {"margin": 0.1, "all methods": {"on_each_member's_sign": {"agree": 2, "disagree": 0}, "on_each_pair's_order": {"agree": 1, "disagree": 0}}, "HSE06 against r²SCAN": {"on_each_member's_sign": {"agree": 2, "disagree": 0}, "on_each_pair's_order": {"agree": 1, "disagree": 0}, "mean_difference": 0.01, "mean_absolute_difference_as_percent_of_the_mean_size": 3.7, "mean_absolute_difference_in_changes_between_members_as_percent_of_their_mean_size": 12.1}, "PBEsol against r²SCAN": {"on_each_member's_sign": {"agree": 2, "disagree": 0}, "on_each_pair's_order": {"agree": 1, "disagree": 0}, "mean_difference": -0.13, "mean_absolute_difference_as_percent_of_the_mean_size": 23.9, "mean_absolute_difference_in_changes_between_members_as_percent_of_their_mean_size": 0.0}}}, {"quantity": "N 1s binding energy from the clean face's vacuum level, in eV", "methods_and_checks": ["Plane-wave PAW DFT in VASP 6.6.1, as the difference of total energies with and without a core hole, corrected on a surface for the hole's periodic images. Each functional takes the same structure, which r²SCAN+rVV10 in our DFT code relaxed, mostly from a learned potential's proposal. Each element's binding energies are tied to one measured line, so the functionals' agreement on their size shows little, and it's their changes between members that test them. The runs have a frozen core, and on our test molecules r²SCAN's 2p shifts of Al, Si, P and S were on average 6 to 7% larger than all-electron PySCF's, by up to 0.6 eV, and some metals' were off by as large a share or more. A small shift whose initial- and final-state parts nearly cancel can be off by a larger one. A member with unlike atoms of an element gives the sort that its note names. Unless the quantity names an element, that atom can be of another element from one member to the next, as the one that binds comes first. Outside metals each face has its own zero, its vacuum level, so a change of binding energy between faces includes that of their potentials, and spectra wouldn't show it as it stands. Members can differ in their site and coverage, and their own records have the known errors."], "members": [{"member": "SiH3(NiPr2)", "note": "1s of N in SiH3(NiPr2), bonded to 2 C and Si; its sort is unchecked against measurements", "r²SCAN": 403.42, "HSE06": 403.42, "PBEsol": 403.51}, {"member": "SiH3(NSi2H6)", "note": "1s of N in SiH3(NSi2H6), bonded to 3 Si, and to Ge of the surface; its sort is unchecked against measurements", "r²SCAN": 403.57, "HSE06": 403.57, "PBEsol": 403.57}], "agreement": {"margin": 0.1, "all methods": {"on_each_member's_sign": {"agree": 2, "disagree": 0}, "on_each_pair's_order": {"agree": 0, "disagree": 0, "too_close_to_tell": 1}}, "HSE06 against r²SCAN": {"on_each_member's_sign": {"agree": 2, "disagree": 0}, "on_each_pair's_order": {"agree": 1, "disagree": 0}, "mean_difference": 0.0, "mean_absolute_difference_as_percent_of_the_mean_size": 0.0, "mean_absolute_difference_in_changes_between_members_as_percent_of_their_mean_size": 0.0}, "PBEsol against r²SCAN": {"on_each_member's_sign": {"agree": 2, "disagree": 0}, "on_each_pair's_order": {"agree": 0, "disagree": 0, "too_close_to_tell": 1}, "mean_difference": 0.045, "mean_absolute_difference_as_percent_of_the_mean_size": 0.0, "mean_absolute_difference_in_changes_between_members_as_percent_of_their_mean_size": 60.0}}}, {"quantity": "shift from the substrate's own line, of a surface atom that the species has changed, in eV", "methods_and_checks": ["Plane-wave PAW DFT in VASP 6.6.1, as the difference of total energies with and without a core hole, corrected on a surface for the hole's periodic images. Each functional takes the same structure, which r²SCAN+rVV10 in our DFT code relaxed, mostly from a learned potential's proposal. Each element's binding energies are tied to one measured line, so the functionals' agreement on their size shows little, and it's their changes between members that test them. The runs have a frozen core, and on our test molecules r²SCAN's 2p shifts of Al, Si, P and S were on average 6 to 7% larger than all-electron PySCF's, by up to 0.6 eV, and some metals' were off by as large a share or more. A small shift whose initial- and final-state parts nearly cancel can be off by a larger one. A member with unlike atoms of an element gives the sort that its note names. Unless the quantity names an element, that atom can be of another element from one member to the next, as the one that binds comes first. Outside metals each face has its own zero, its vacuum level, so a change of binding energy between faces includes that of their potentials, and spectra wouldn't show it as it stands. Members can differ in their site and coverage, and their own records have the known errors."], "members": [{"member": "SiH3(NiPr2)", "note": "3d5/2 of surface Ge bonded to H and 3 Ge; its sort is unchecked against measurements", "r²SCAN": 0.32, "HSE06": 0.42, "PBEsol": 0.26}, {"member": "SiH3(NSi2H6)", "note": "3d5/2 of surface Ge bonded to 3 Ge, and to N of the species; its sort is unchecked against measurements", "r²SCAN": 0.46, "HSE06": 0.52, "PBEsol": 0.4}], "agreement": {"margin": 0.1, "all methods": {"on_each_member's_sign": {"agree": 2, "disagree": 0}, "on_each_pair's_order": {"agree": 0, "disagree": 0, "too_close_to_tell": 1}}, "HSE06 against r²SCAN": {"on_each_member's_sign": {"agree": 2, "disagree": 0}, "on_each_pair's_order": {"agree": 0, "disagree": 0, "too_close_to_tell": 1}, "mean_difference": 0.08, "mean_absolute_difference_as_percent_of_the_mean_size": 20.5, "mean_absolute_difference_in_changes_between_members_as_percent_of_their_mean_size": 28.6}, "PBEsol against r²SCAN": {"on_each_member's_sign": {"agree": 2, "disagree": 0}, "on_each_pair's_order": {"agree": 1, "disagree": 0}, "mean_difference": -0.06, "mean_absolute_difference_as_percent_of_the_mean_size": 15.4, "mean_absolute_difference_in_changes_between_members_as_percent_of_their_mean_size": 0.0}}}]}